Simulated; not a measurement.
{"formula": "La5Ni2", "space_group": "C2/c", "property": "Bader charges", "method": {"name": "r²SCAN, with Bader's analysis of the density", "program": "our DFT code", "known_error": "In our tests on over 100 crystals, our DFT code's and VASP's mean charges of an element differed by 0.01 e in the median, and by about 0.3 e at most, in perchlorates, where our DFT code's match a calculation with all the electrons."}, "notes": ["Sites are numbered by element in the order of the structure's list, and are given only where an element's atoms differ by 0.05 e or more.", "A Bader charge is not an oxidation state: in a salt it's usually smaller, and in an alloy it also counts how the atoms share the space.", "Our own script averages the atoms' charges, and gives any maximum of the density on a bond between two like atoms of a non-metal or metalloid to those atoms.", "Electrons between the atoms, as in an electride, count as an atom's unless the density has a maximum there."], "structure": {"cell": {"a": 17.335, "b": 6.719, "c": 7.053, "beta": 95.91}, "sites": [["La", "4e", 0, 0.0673, 0.25], ["La", "8f", 0.0938, 0.3934, 0.9201], ["La", "8f", 0.2132, 0.068, 0.3303], ["Ni", "8f", 0.1067, 0.1988, 0.5775]], "relaxed_in": "r²SCAN", "starting_structure": "a calculated one from the Alexandria database"}, "values": {"mean_charges_e": {"La": 0.68, "Ni": -1.69}, "charges_of_unlike_sites_e": {"La1": 0.83, "La2": 0.72, "La3": 0.55}, "mean_basin_volumes_Å3": {"La": 30.3, "Ni": 26.4}}, "ground_state": {"method": "r²SCAN", "program": "our DFT code", "energy_above_hull_meV_per_atom": 2, "magnetic_order": "none"}, "run_times": {"this_property": ["Our DFT code, r²SCAN single point with Bader charges (14 atoms, 240 k-points): 23 s on 16 vCPUs (AMD EPYC)."]}}